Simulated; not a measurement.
{"formula": "Y3Rh2PtSn3", "space_group": "P-62m", "property": "Bader charges", "method": {"name": "r²SCAN, with Bader's analysis of the density", "program": "our DFT code", "known_error": "In our tests on over 100 crystals, our DFT code's and VASP's mean charges of an element differed by 0.01 e in the median, and by about 0.3 e at most, in perchlorates, where our DFT code's match a calculation with all the electrons."}, "notes": ["A Bader charge is not an oxidation state: in a salt it's usually smaller, and in an alloy it also counts how the atoms share the space.", "Our own script averages the atoms' charges, and gives any maximum of the density on a bond between two like atoms of a non-metal or metalloid to those atoms.", "Electrons between the atoms, as in an electride, count as an atom's unless the density has a maximum there.", "The values leave out spin–orbit coupling."], "values": {"mean_charges_e": {"Y": 1.68, "Rh": -1.55, "Pt": -1.56, "Sn": -0.13}, "mean_basin_volumes_Å3": {"Y": 15.3, "Rh": 25.7, "Pt": 24.2, "Sn": 23.2}}, "structure": {"cell": {"a": 7.493, "c": 3.929}, "sites": [["Y", "3f", 0.4046, 0, 0], ["Rh", "2d", "1/3", "2/3", 0.5], ["Pt", "1a", 0, 0, 0], ["Sn", "3g", 0.7356, 0, 0.5]], "relaxed_in": "r²SCAN", "starting_structure": "a calculated one from the Open Quantum Materials Database"}, "ground_state": {"method": "r²SCAN", "program": "our DFT code", "energy_above_hull_meV_per_atom": 43, "magnetic_order": "none"}, "run_times": {"this_property": ["Our DFT code, r²SCAN single point with Bader charges (9 atoms, 637 k-points): 30 s on 4 vCPUs (AMD EPYC)."]}}